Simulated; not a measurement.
{"series": "Wet etching of SiF₃–CH₂SiH₃, with 3 further water molecules", "what_changes": "the etchant", "about": "These values are gathered from the members' own records, and the series may have further members that aren't given here. A pair of members is compared in the methods that have both. The methods disagree on it if two put it in opposite orders, each by more than any stated margin, and it's otherwise too close to tell if one is within that margin. Signs are counted likewise. A percentage is null where the mean size is within the margin. Agreement between methods doesn't show that they're right.", "quantities": [{"quantity": "the free-energy barrier at 25 °C, in kJ/mol, as the largest rise from the separate reactants, their complex or an intermediate", "methods_and_checks": ["Each cluster is a free molecule, whose name gives the bond that breaks after a dash, or as atoms 1 and 2 of its SMILES, and one step's rate isn't a film's etch rate. The functionals' values are def2-TZVPD single points by PySCF 2.15.1, in SMD water unless another continuum is named, on B3LYP-D4's structures, which a learned potential proposed, and with B3LYP-D4's vibrations. Any CCSD(T) is Psi4 1.11's DLPNO, with MP2's correction to the basis limit and ωB97M-V's solvation. The separate reactants are the cluster alone, and the etchant with its waters, each at 1 mol/L but for water, which is pure. Every method's barrier is along the path whose top is the lowest found by ωB97M-V, though it may start from a minimum beside that path, and every method's highest free energy is on that same path, which needn't be the lowest by the other methods. These calculations missed their check against measurements. ωB97M-V's barriers are 13 kJ/mol (17%) off on average for molecules in water, and order 49 of 53 clearly different pairs rightly, but its differences are about as far off as the measured ones are large. Against films' etch rates it's 27 kJ/mol (30%) off for Si, Ge and their compounds, and 44 (54%) too low for metals' oxides. It orders only 24 of 35 clear pairs of films rightly, and wrongly makes nitride faster than silica in dilute HF, and Ge slower than Si in H₂O₂.", {"for": ["OH⁻", "H₃O⁺ (hydrolysis)", "water, helped by NH₃", "water, helped by ethylenediamine", "OH⁻ with N(CH₃)₄⁺"], "about": "Water's own path also runs in such a bath, so a barrier above water's doesn't mean that this etchant slows the step."}, {"for": ["H₃O⁺ (hydrolysis)"], "about": "H₃O⁺ has to stay beside the bond, and one of its own few waters attacks, so its barrier is probably higher than in a bath. "}, {"for": ["two HF", "HF with H₃O⁺", "F⁻ with NH₄⁺", "OH⁻ with N(CH₃)₄⁺", "H₂O₂ with F⁻, as an oxidant", "H₂SO₅, as an oxidant"], "about": "The etchant's parts start together, and the cost of bringing them together from a dilute bath is left out."}, {"for": ["H₂O₂, as an oxidant", "HO₂⁻, as an oxidant", "peracetic acid, as an oxidant", "H₂O₂ with F⁻, as an oxidant", "H₂SO₅, as an oxidant"], "about": "In our oxidations by peroxides, ωB97M-V is on average 14 kJ/mol (about 12% of the barrier) above CCSD(T) at 100 highest saddles whose O–O is over 1.7 Å, by up to 49, but on average level with it at 292 shorter ones. So a barrier with a long O–O is probably too high, and its choice between two mechanisms with unlike O–O lengths is unreliable."}, {"for": ["H₂O₂, as an oxidant", "HO₂⁻, as an oxidant", "peracetic acid, as an oxidant", "H₂O₂ with F⁻, as an oxidant", "H₂SO₅, as an oxidant"], "about": "The products' complex is the lowest oxidised form that was found, which may lie further steps beyond the last saddle."}], "members": [{"member": "water", "note": "Associative.", "ωB97M-V": 150.2, "PBE0-D3(BJ)": 146.0, "r²SCAN-D4": 131.9, "LC-ωPBE-D3(BJ)": 147.8, "CCSD(T)": 164.6, "ωB97M-V in C-PCM": 157.9}, {"member": "OH⁻", "note": "Associative.", "ωB97M-V": 137.6, "PBE0-D3(BJ)": 133.3, "r²SCAN-D4": 121.4, "LC-ωPBE-D3(BJ)": 139.6, "CCSD(T)": 145.6, "ωB97M-V in C-PCM": 132.9}, {"member": "H₃O⁺ (hydrolysis)", "note": "Associative. Its record lists a doubt.", "PBE0-D3(BJ)": 179.7, "r²SCAN-D4": 165.6, "LC-ωPBE-D3(BJ)": 180.9, "CCSD(T)": 196.1, "ωB97M-V in C-PCM": 192.8}, {"member": "HF", "note": "Associative.", "ωB97M-V": 141.4, "PBE0-D3(BJ)": 139.4, "r²SCAN-D4": 126.0, "LC-ωPBE-D3(BJ)": 141.4, "CCSD(T)": 152.5, "ωB97M-V in C-PCM": 147.7}, {"member": "F⁻", "note": "Associative.", "ωB97M-V": 122.8, "PBE0-D3(BJ)": 116.0, "r²SCAN-D4": 107.2, "LC-ωPBE-D3(BJ)": 121.6, "CCSD(T)": 131.0, "ωB97M-V in C-PCM": 120.0}, {"member": "HF₂⁻", "note": "Associative.", "ωB97M-V": 112.2, "PBE0-D3(BJ)": 116.8, "r²SCAN-D4": 95.0, "LC-ωPBE-D3(BJ)": 121.2, "CCSD(T)": 131.5, "ωB97M-V in C-PCM": 116.2}, {"member": "two HF", "note": "Associative. Its zero leaves out the coming together of HF and HF from a dilute bath, whose free energy is +4 kJ/mol by ωB97M-V at 1 mol/L, from three waters round each.", "ωB97M-V": 139.9, "PBE0-D3(BJ)": 140.7, "r²SCAN-D4": 123.5, "LC-ωPBE-D3(BJ)": 142.7, "CCSD(T)": 153.0, "ωB97M-V in C-PCM": 155.1}, {"member": "HF with H₃O⁺", "note": "Associative. Its zero leaves out the coming together of HF and H₃O⁺ from a dilute bath, whose free energy is +21 kJ/mol by ωB97M-V at 1 mol/L, from three waters round each.", "ωB97M-V": 150.2, "PBE0-D3(BJ)": 152.4, "r²SCAN-D4": 139.3, "LC-ωPBE-D3(BJ)": 153.6, "ωB97M-V in C-PCM": 165.9}, {"member": "F⁻ with NH₄⁺", "note": "Associative. Its zero leaves out the coming together of F⁻ and NH₄⁺ from a dilute bath, whose free energy is −6 kJ/mol by ωB97M-V at 1 mol/L, from three waters round each.", "ωB97M-V": 124.2, "PBE0-D3(BJ)": 124.6, "r²SCAN-D4": 109.5, "LC-ωPBE-D3(BJ)": 130.6, "ωB97M-V in C-PCM": 122.1}, {"member": "H₃PO₄", "note": "Associative.", "ωB97M-V": 149.5, "PBE0-D3(BJ)": 148.6, "r²SCAN-D4": 133.7, "LC-ωPBE-D3(BJ)": 147.0, "ωB97M-V in C-PCM": 150.7}, {"member": "water, helped by NH₃", "note": "Associative.", "ωB97M-V": 135.2, "PBE0-D3(BJ)": 130.5, "r²SCAN-D4": 121.9, "LC-ωPBE-D3(BJ)": 135.2, "ωB97M-V in C-PCM": 132.6}, {"member": "water, helped by ethylenediamine", "note": "Associative.", "ωB97M-V": 134.5, "PBE0-D3(BJ)": 133.4, "r²SCAN-D4": 124.8, "LC-ωPBE-D3(BJ)": 141.9, "ωB97M-V in C-PCM": 138.0}, {"member": "OH⁻ with N(CH₃)₄⁺", "note": "Associative. Its zero leaves out the coming together of C₄H₁₂N⁺ and OH⁻ from a dilute bath, whose free energy is +6 kJ/mol by ωB97M-V at 1 mol/L, from three waters round each.", "ωB97M-V": 140.5, "PBE0-D3(BJ)": 134.7, "r²SCAN-D4": 124.2, "LC-ωPBE-D3(BJ)": 141.8, "ωB97M-V in C-PCM": 135.8}, {"member": "NH₂O⁻", "note": "Associative.", "ωB97M-V": 127.6, "PBE0-D3(BJ)": 136.1, "r²SCAN-D4": 123.1, "LC-ωPBE-D3(BJ)": 133.3, "CCSD(T)": 139.2, "ωB97M-V in C-PCM": 140.4}, {"member": "H₂O₂, as an oxidant", "note": "Oxidation in several steps.", "ωB97M-V": 132.3, "PBE0-D3(BJ)": 115.4, "r²SCAN-D4": 74.1, "LC-ωPBE-D3(BJ)": 154.3, "CCSD(T)": 128.6, "ωB97M-V in C-PCM": 137.8}, {"member": "HO₂⁻, as an oxidant", "note": "Oxidation in several steps.", "ωB97M-V": 131.5, "PBE0-D3(BJ)": 122.5, "r²SCAN-D4": 86.4, "LC-ωPBE-D3(BJ)": 153.2, "CCSD(T)": 129.5, "ωB97M-V in C-PCM": 129.2}, {"member": "peracetic acid, as an oxidant", "note": "Oxidation in several steps.", "ωB97M-V": 127.6, "PBE0-D3(BJ)": 113.7, "LC-ωPBE-D3(BJ)": 147.3, "ωB97M-V in C-PCM": 147.2}, {"member": "H₂O₂ with F⁻, as an oxidant", "note": "Oxidation in several steps. Its zero leaves out the coming together of F⁻ and H₂O₂ from a dilute bath, whose free energy is −6 kJ/mol by ωB97M-V at 1 mol/L, from three waters round each.", "ωB97M-V": 114.4, "PBE0-D3(BJ)": 108.1, "r²SCAN-D4": 67.1, "LC-ωPBE-D3(BJ)": 142.8, "ωB97M-V in C-PCM": 113.6}, {"member": "H₂SO₅, as an oxidant", "note": "Oxidation in several steps. Its zero leaves out the coming together of HSO₅⁻ and H₃O⁺ from a dilute bath, whose free energy is +20 kJ/mol by ωB97M-V at 1 mol/L, from three waters round each. Its record lists a doubt.", "ωB97M-V": 148.5, "PBE0-D3(BJ)": 125.6, "r²SCAN-D4": 86.3, "LC-ωPBE-D3(BJ)": 167.2, "ωB97M-V in C-PCM": 167.6}]}, {"quantity": "the path's highest free energy above the separate reactants at 25 °C, in kJ/mol", "methods_and_checks": ["Each cluster is a free molecule, whose name gives the bond that breaks after a dash, or as atoms 1 and 2 of its SMILES, and one step's rate isn't a film's etch rate. The functionals' values are def2-TZVPD single points by PySCF 2.15.1, in SMD water unless another continuum is named, on B3LYP-D4's structures, which a learned potential proposed, and with B3LYP-D4's vibrations. Any CCSD(T) is Psi4 1.11's DLPNO, with MP2's correction to the basis limit and ωB97M-V's solvation. The separate reactants are the cluster alone, and the etchant with its waters, each at 1 mol/L but for water, which is pure. Every method's barrier is along the path whose top is the lowest found by ωB97M-V, though it may start from a minimum beside that path, and every method's highest free energy is on that same path, which needn't be the lowest by the other methods. These calculations missed their check against measurements. ωB97M-V's barriers are 13 kJ/mol (17%) off on average for molecules in water, and order 49 of 53 clearly different pairs rightly, but its differences are about as far off as the measured ones are large. Against films' etch rates it's 27 kJ/mol (30%) off for Si, Ge and their compounds, and 44 (54%) too low for metals' oxides. It orders only 24 of 35 clear pairs of films rightly, and wrongly makes nitride faster than silica in dilute HF, and Ge slower than Si in H₂O₂.", {"for": ["OH⁻", "H₃O⁺ (hydrolysis)", "water, helped by NH₃", "water, helped by ethylenediamine", "OH⁻ with N(CH₃)₄⁺"], "about": "Water's own path also runs in such a bath, so a barrier above water's doesn't mean that this etchant slows the step."}, {"for": ["H₃O⁺ (hydrolysis)"], "about": "H₃O⁺ has to stay beside the bond, and one of its own few waters attacks, so its barrier is probably higher than in a bath. "}, {"for": ["two HF", "HF with H₃O⁺", "F⁻ with NH₄⁺", "OH⁻ with N(CH₃)₄⁺", "H₂O₂ with F⁻, as an oxidant", "H₂SO₅, as an oxidant"], "about": "The etchant's parts start together, and the cost of bringing them together from a dilute bath is left out."}, {"for": ["H₂O₂, as an oxidant", "HO₂⁻, as an oxidant", "peracetic acid, as an oxidant", "H₂O₂ with F⁻, as an oxidant", "H₂SO₅, as an oxidant"], "about": "In our oxidations by peroxides, ωB97M-V is on average 14 kJ/mol (about 12% of the barrier) above CCSD(T) at 100 highest saddles whose O–O is over 1.7 Å, by up to 49, but on average level with it at 292 shorter ones. So a barrier with a long O–O is probably too high, and its choice between two mechanisms with unlike O–O lengths is unreliable."}, {"for": ["H₂O₂, as an oxidant", "HO₂⁻, as an oxidant", "peracetic acid, as an oxidant", "H₂O₂ with F⁻, as an oxidant", "H₂SO₅, as an oxidant"], "about": "The products' complex is the lowest oxidised form that was found, which may lie further steps beyond the last saddle."}], "members": [{"member": "water", "ωB97M-V": 150.2, "PBE0-D3(BJ)": 146.0, "r²SCAN-D4": 131.9, "LC-ωPBE-D3(BJ)": 147.8, "CCSD(T)": 164.6, "ωB97M-V in C-PCM": 157.9}, {"member": "OH⁻", "ωB97M-V": 80.3, "PBE0-D3(BJ)": 85.0, "r²SCAN-D4": 70.3, "LC-ωPBE-D3(BJ)": 86.4, "CCSD(T)": 93.0, "ωB97M-V in C-PCM": 72.3}, {"member": "H₃O⁺ (hydrolysis)", "PBE0-D3(BJ)": 179.7, "r²SCAN-D4": 165.6, "LC-ωPBE-D3(BJ)": 180.9, "CCSD(T)": 196.1, "ωB97M-V in C-PCM": 192.8}, {"member": "HF", "ωB97M-V": 141.4, "PBE0-D3(BJ)": 139.4, "r²SCAN-D4": 126.0, "LC-ωPBE-D3(BJ)": 141.4, "CCSD(T)": 152.5, "ωB97M-V in C-PCM": 147.7}, {"member": "F⁻", "ωB97M-V": 110.7, "PBE0-D3(BJ)": 112.6, "r²SCAN-D4": 95.3, "LC-ωPBE-D3(BJ)": 117.8, "CCSD(T)": 122.2, "ωB97M-V in C-PCM": 103.7}, {"member": "HF₂⁻", "ωB97M-V": 112.2, "PBE0-D3(BJ)": 116.8, "r²SCAN-D4": 95.0, "LC-ωPBE-D3(BJ)": 121.2, "CCSD(T)": 131.5, "ωB97M-V in C-PCM": 116.2}, {"member": "two HF", "ωB97M-V": 139.9, "PBE0-D3(BJ)": 140.7, "r²SCAN-D4": 123.5, "LC-ωPBE-D3(BJ)": 142.7, "CCSD(T)": 153.0, "ωB97M-V in C-PCM": 155.1}, {"member": "HF with H₃O⁺", "ωB97M-V": 150.2, "PBE0-D3(BJ)": 152.4, "r²SCAN-D4": 139.3, "LC-ωPBE-D3(BJ)": 153.6, "ωB97M-V in C-PCM": 165.9}, {"member": "F⁻ with NH₄⁺", "ωB97M-V": 124.2, "PBE0-D3(BJ)": 124.6, "r²SCAN-D4": 109.5, "LC-ωPBE-D3(BJ)": 130.6, "ωB97M-V in C-PCM": 120.8}, {"member": "H₃PO₄", "ωB97M-V": 149.5, "PBE0-D3(BJ)": 148.6, "r²SCAN-D4": 133.7, "LC-ωPBE-D3(BJ)": 147.0, "ωB97M-V in C-PCM": 150.7}, {"member": "water, helped by NH₃", "ωB97M-V": 117.2, "PBE0-D3(BJ)": 116.2, "r²SCAN-D4": 100.4, "LC-ωPBE-D3(BJ)": 116.6, "ωB97M-V in C-PCM": 121.4}, {"member": "water, helped by ethylenediamine", "ωB97M-V": 104.6, "PBE0-D3(BJ)": 106.7, "r²SCAN-D4": 94.0, "LC-ωPBE-D3(BJ)": 110.0, "ωB97M-V in C-PCM": 109.5}, {"member": "OH⁻ with N(CH₃)₄⁺", "ωB97M-V": 77.4, "PBE0-D3(BJ)": 82.1, "r²SCAN-D4": 68.8, "LC-ωPBE-D3(BJ)": 82.9, "ωB97M-V in C-PCM": 66.8}, {"member": "NH₂O⁻", "ωB97M-V": 66.4, "PBE0-D3(BJ)": 82.1, "r²SCAN-D4": 67.8, "LC-ωPBE-D3(BJ)": 74.8, "CCSD(T)": 85.1, "ωB97M-V in C-PCM": 73.3}, {"member": "H₂O₂, as an oxidant", "ωB97M-V": 132.3, "PBE0-D3(BJ)": 115.4, "r²SCAN-D4": 74.1, "LC-ωPBE-D3(BJ)": 154.3, "CCSD(T)": 128.6, "ωB97M-V in C-PCM": 137.8}, {"member": "HO₂⁻, as an oxidant", "ωB97M-V": 95.0, "PBE0-D3(BJ)": 91.0, "r²SCAN-D4": 52.4, "LC-ωPBE-D3(BJ)": 120.4, "CCSD(T)": 101.2, "ωB97M-V in C-PCM": 87.4}, {"member": "peracetic acid, as an oxidant", "ωB97M-V": 127.6, "PBE0-D3(BJ)": 113.7, "LC-ωPBE-D3(BJ)": 147.3, "ωB97M-V in C-PCM": 147.2}, {"member": "H₂O₂ with F⁻, as an oxidant", "ωB97M-V": 110.7, "PBE0-D3(BJ)": 108.1, "r²SCAN-D4": 61.9, "LC-ωPBE-D3(BJ)": 142.8, "ωB97M-V in C-PCM": 104.4}, {"member": "H₂SO₅, as an oxidant", "ωB97M-V": 148.5, "PBE0-D3(BJ)": 125.6, "r²SCAN-D4": 86.3, "LC-ωPBE-D3(BJ)": 167.2, "ωB97M-V in C-PCM": 167.6}]}, {"quantity": "the free energy of the whole reaction with the neutral reagent, between separate molecules with no explicit water at 25 °C, in kJ/mol", "methods_and_checks": ["Each cluster is a free molecule, whose name gives the bond that breaks after a dash, or as atoms 1 and 2 of its SMILES, and one step's rate isn't a film's etch rate. The functionals' values are def2-TZVPD single points by PySCF 2.15.1, in SMD water unless another continuum is named, on B3LYP-D4's structures, which a learned potential proposed, and with B3LYP-D4's vibrations. Any CCSD(T) is Psi4 1.11's DLPNO, with MP2's correction to the basis limit and ωB97M-V's solvation. The separate reactants are the cluster alone, and the etchant with its waters, each at 1 mol/L but for water, which is pure.", "Against eight measured equilibria, ωB97M-V's net reactions are 28 kJ/mol (109%) too favourable for the four in which HF replaces a borate's OH, and 6 (47%) off on average for the rest.", {"for": ["HF"], "about": "Against the NBS tables (Wagman et al., J. Phys. Chem. Ref. Data 11, Suppl. 2, 1982), ωB97M-V in SMD hydrates a lone HF 14 kJ/mol (43%) too weakly, and a water 4 kJ/mol (16%) too strongly, which by itself makes the side with HF too high."}], "members": [{"member": "water", "ωB97M-V": -81.6, "PBE0-D3(BJ)": -76.3, "r²SCAN-D4": -86.6, "LC-ωPBE-D3(BJ)": -75.0, "CCSD(T)": -84.2, "ωB97M-V in C-PCM": -88.9}, {"member": "HF", "ωB97M-V": -93.4, "PBE0-D3(BJ)": -87.0, "r²SCAN-D4": -101.4, "LC-ωPBE-D3(BJ)": -84.6, "CCSD(T)": -98.6, "ωB97M-V in C-PCM": -98.2}, {"member": "H₃PO₄", "ωB97M-V": -57.2, "PBE0-D3(BJ)": -52.3, "r²SCAN-D4": -61.7, "LC-ωPBE-D3(BJ)": -52.1, "CCSD(T)": -61.6, "ωB97M-V in C-PCM": -63.7}, {"member": "H₂O₂, as an oxidant", "ωB97M-V": -290.3, "PBE0-D3(BJ)": -282.9, "r²SCAN-D4": -286.9, "LC-ωPBE-D3(BJ)": -287.0, "CCSD(T)": -300.7, "ωB97M-V in C-PCM": -293.1}, {"member": "peracetic acid, as an oxidant", "ωB97M-V": -293.7, "PBE0-D3(BJ)": -283.9, "r²SCAN-D4": -280.8, "LC-ωPBE-D3(BJ)": -291.4, "CCSD(T)": -301.3, "ωB97M-V in C-PCM": -294.5}, {"member": "H₂SO₅, as an oxidant", "ωB97M-V": -312.5, "PBE0-D3(BJ)": -305.0, "r²SCAN-D4": -301.5, "LC-ωPBE-D3(BJ)": -312.7, "CCSD(T)": -320.5, "ωB97M-V in C-PCM": -314.4}], "agreement": {"margin": 4.0, "all methods": {"on_each_member's_sign": {"agree": 6, "disagree": 0}, "on_each_pair's_order": {"agree": 14, "disagree": 1}}, "PBE0-D3(BJ) against ωB97M-V": {"on_each_member's_sign": {"agree": 6, "disagree": 0}, "on_each_pair's_order": {"agree": 14, "disagree": 0, "too_close_to_tell": 1}, "mean_difference": 6.88, "mean_absolute_difference_as_percent_of_the_mean_size": 3.7, "mean_absolute_difference_in_changes_between_members_as_percent_of_their_mean_size": 1.5}, "r²SCAN-D4 against ωB97M-V": {"on_each_member's_sign": {"agree": 6, "disagree": 0}, "on_each_pair's_order": {"agree": 14, "disagree": 0, "too_close_to_tell": 1}, "mean_difference": 1.63, "mean_absolute_difference_as_percent_of_the_mean_size": 4.0, "mean_absolute_difference_in_changes_between_members_as_percent_of_their_mean_size": 7.6}, "LC-ωPBE-D3(BJ) against ωB97M-V": {"on_each_member's_sign": {"agree": 6, "disagree": 0}, "on_each_pair's_order": {"agree": 14, "disagree": 0, "too_close_to_tell": 1}, "mean_difference": 4.32, "mean_absolute_difference_as_percent_of_the_mean_size": 2.3, "mean_absolute_difference_in_changes_between_members_as_percent_of_their_mean_size": 2.8}, "CCSD(T) against ωB97M-V": {"on_each_member's_sign": {"agree": 6, "disagree": 0}, "on_each_pair's_order": {"agree": 14, "disagree": 0, "too_close_to_tell": 1}, "mean_difference": -6.37, "mean_absolute_difference_as_percent_of_the_mean_size": 3.4, "mean_absolute_difference_in_changes_between_members_as_percent_of_their_mean_size": 2.5}, "ωB97M-V in C-PCM against ωB97M-V": {"on_each_member's_sign": {"agree": 6, "disagree": 0}, "on_each_pair's_order": {"agree": 14, "disagree": 0, "too_close_to_tell": 1}, "mean_difference": -4.02, "mean_absolute_difference_as_percent_of_the_mean_size": 2.1, "mean_absolute_difference_in_changes_between_members_as_percent_of_their_mean_size": 2.3}}}]}